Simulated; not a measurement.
{"formula": "NdScSb", "space_group": "I4/mmm", "property": "surface energy and work function", "of": {"face": "(1 0 1)", "terminations": ["half a plane of Nd, with Sc at 0.75 Å beneath it as cut", "half a plane of Nd, with Sb at 0.85 Å beneath it as cut"]}, "method": {"name": "r²SCAN+rVV10 on a slab", "program": "our DFT code", "known_error": "In our r²SCAN tests on four faces of Fe and Ni, work functions were 0.25 to 1.0 eV too low, and Fe's mean surface energy matched measurement; other magnets' are untested."}, "notes": ["The slab was started in the crystal's magnetic order, and no other was tried at the face.", "The surface stress is rough: in our test on one face of a metal, it went from 0.8 to 1.9 N/m with the mesh and the thickness.", "The moments are sizes, for each element's outermost atoms, however deep those lie. Each is within a sphere whose radius is about 0.4 of its atom's shortest bond, so a change in that bond at the face changes the value by that alone.", "The cut leaves half of one plane on each side, and a face that ends in a whole plane can have very different values.", "The slab's two sides differ, so its energy and stress are their means, and any pair of numbers is in the order of the terminations.", "The slab is bare and stoichiometric. A learned potential (PET-OMat) chose its cut and starting positions, from which r²SCAN+rVV10 relaxed it, with its middle held. A reconstruction may have been missed, and no other thickness was tried.", "The values leave out spin–orbit coupling.", "The remaining notes are on the crystal's structure and ground state.", "Nd is calculated as trivalent, with its 4f electrons held in the core, so their moment and levels are left out. Its PAW file is pslibrary's, regenerated with an added f projector that was set by agreement with VASP.", "The ground state's values with spin–orbit coupling are our DFT code's without it, plus the changes that VASP finds in r²SCAN, since our DFT code can't add it with our PAW files that hold 4f electrons in the core.", "r²SCAN+rVV10 can give a metal moments that are too large, or that the real one lacks, and can choose the wrong order."], "values": {"mean_surface_energy_J_per_m2": 1.33, "work_function_eV": [3.11, 3.38], "mean_tensile_surface_stress_averaged_over_directions_N_per_m": 1.2, "outer_atoms_move_out_from_slab_middle_A": [{"Nd": -0.16}, {"Nd": -0.3}], "moment_within_spheres_of_topmost_atoms_μB": [{"Sc": 0.66}, {"Sc": 0.16}], "their_moment_within_spheres_in_the_crystal_μB": [{"Sc": 0.52}, {"Sc": 0.52}]}, "structure": {"cell": {"a": 4.453, "c": 16.477}, "sites": [["Nd", "4e", 0, 0, 0.1754], ["Sc", "4c", 0, 0.5, 0], ["Sb", "4e", 0, 0, 0.3735]], "relaxed_in": "r²SCAN+rVV10", "starting_structure": "a calculated one from the Materials Project", "slab": {"atoms": 36, "thickness_A": 12.9, "surface_cell": {"a": 4.45, "b": 17.07, "gamma": 90.0}}}, "ground_state": {"method": "r²SCAN+rVV10", "program": "our DFT code", "energy_above_hull_meV_per_atom": 0, "magnetic_order_without_4f_moments": "antiferromagnetic"}, "notes_on_the_results": {"notes": ["The cut breaks 11.8 Nd–Sb (3.25 to 3.27 Å), 7.9 Nd–Sc (3.65 Å), 5.3 Nd–Nd (4.00 Å), 5.3 Sc–Sb (3.05 Å) and 5.3 Sc–Sc (3.15 Å) bonds per nm², for the two new faces together.", "Another cut of this face gives 1.31 J/m², as the mean of its two sides.", "Another cut of this face gives 1.34 J/m²."]}, "run_times": {"this_property": ["The learned potential PET-OMat, first guess at the structure, which DFT may not use (12 atoms): 9 s on 4 vCPUs (Intel Xeon).", "The learned potential PET-OMat, screening and relaxations of candidate slabs, 3 runs (at most 96 atoms): from 43 s (1 face) to 2.2 min (12 faces) on 16 vCPUs (AMD EPYC), summing to 3.7 min.", "Our DFT code, r²SCAN+rVV10 relaxation in a fixed cell, 6 runs (spin-polarised, cell with vacuum): from 35 s (12 atoms, 81 k-points, 4 steps) to 12 min (36 atoms, 27 k-points, 8 steps) on 16 vCPUs (AMD EPYC), summing to 41 min.", "Our DFT code, r²SCAN+rVV10 single point, 9 runs (spin-polarised): from 26 s (12 atoms, 676 k-points) to 25 min (36 atoms, 52 k-points, cell with vacuum) on 16 vCPUs (AMD EPYC), summing to 72 min.", "Together these used 31 vCPU-hours.", "These runs were for 6 cuts of its faces together."]}}